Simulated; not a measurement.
{"formula": "CsTlHg2F8", "space_group": "P2/m", "property": "effective masses", "method": {"name": "r²SCAN without spin–orbit coupling or phonons, as the bare bands' conductivity masses, averaged over each edge's carriers at 300 K", "program": "The DFT code and BoltzTraP2 26.3.1", "known_error": "We have no test on bands as narrow as its holes', whose masses depend strongly on the functional, and whose real carriers often hop as small polarons, while in our tests the electrons' masses of 12 semiconductors were 8% off HSE06's."}, "notes": ["A carrier's mass is the harmonic mean over directions.", "The distance to the next band is the least at one k-point, among the states within 0.1 eV of the edge.", "Spin–orbit coupling on its heavy atoms can change the masses markedly.", "Coordinates of k are in the reciprocal axes of the conventional cell.", "The remaining notes are on the crystal's structure and ground state.", "The gap of a halide in r²SCAN is typically 25 to 35% too narrow, by our tests."], "structure": {"cell": {"a": 5.564, "b": 4.313, "c": 9.156, "beta": 93.65}, "sites": [["Cs", "1a", 0, 0, 0], ["Tl", "1c", 0, 0, 0.5], ["Hg", "2n", 0.4838, 0.5, 0.7029], ["F", "2m", 0.2309, 0, 0.7033], ["F", "2m", 0.2668, 0, 0.3455], ["F", "2n", 0.2325, 0.5, 0.5211], ["F", "2n", 0.3078, 0.5, 0.1086]], "relaxed_in": "r²SCAN", "starting_structure": "a calculated one from the Alexandria database"}, "values": {"electron_mass_mₑ": 0.8, "electron_masses_by_direction_mₑ": {"at 9° from the normal to the bc plane": 0.61, "along b": 0.83, "at 9° from c": 1.1}, "electron_density_of_states_mass_mₑ": 0.8, "effective_density_of_conduction_states_at_300_K_per_cm3": 1.8e+19, "conduction_bottom_at": "Γ", "distance_to_the_next_conduction_band_eV": 2.02, "hole_mass_mₑ": 3.4, "hole_masses_by_direction_mₑ": {"along b": 1.8, "at 12° from [101]": 3.4, "at 16° from [10−1]": 25}, "hole_density_of_states_mass_mₑ": 4.0, "effective_density_of_valence_states_at_300_K_per_cm3": 2e+20, "valence_top_at": "zone-boundary point k = (0, 0.5, 0.5)", "distance_to_the_next_valence_band_eV": 0.02}, "ground_state": {"method": "r²SCAN", "program": "dft", "energy_above_hull_meV_per_atom": 62, "magnetic_order": "none"}, "notes_on_the_results": {"notes": ["The remaining notes are on the crystal's structure and ground state.", "The crystal's relaxation began in space group P-1 with 12 atoms in the primitive cell, and ended within 0.03 Å of the higher symmetry of space group P2/m."]}, "run_times": {"this_property": ["r²SCAN single point with band energies, 5 runs (12 atoms, 40 k-points): from 11 s (bands at 320 k-points) to 28 s (bands at 122 k-points) on 16 vCPUs (Intel Xeon), summing to 1.8 min.", "BoltzTraP2, band interpolation and Boltzmann transport (12 atoms, 3 bands, 643 irreducible k-points): 11 s on 4 vCPUs (AMD EPYC).", "Together these used 30 vCPU-minutes."]}}